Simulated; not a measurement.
{"formula": "NaTlNpF6", "space_group": "P-31c", "property": "Bader charges", "method": {"name": "r²SCAN+U (U = 1 eV on Np), with Bader's analysis of the density", "program": "our DFT code", "known_error": "In our tests on over 100 crystals, our DFT code's and VASP's mean charges of an element differed by 0.01 e in the median, and by about 0.3 e at most, in perchlorates, where our DFT code's match a calculation with all the electrons."}, "notes": ["A Bader charge is not an oxidation state: in a salt it's usually smaller, and in an alloy it also counts how the atoms share the space.", "Our own script averages the atoms' charges, and gives any maximum of the density on a bond between two like atoms of a non-metal or metalloid to those atoms.", "The values leave out spin–orbit coupling.", "The remaining notes are on the crystal's structure and ground state.", "The ground state's moments on neptunium are the spins alone, without the orbital moments that spin–orbit coupling brings. The real moments on neptunium, and their order, may be quite different, or they may vanish.", "With spin–orbit coupling a gap in r²SCAN+U is usually too narrow, so it needn't be nearer the real one than the gap without.", "r²SCAN+U can choose the wrong magnetic order, or give one to a crystal that really has none."], "caution": "The crystal's structure or ground state is in some doubt; see the notes after the results.", "structure": {"cell": {"a": 6.061, "c": 11.339}, "sites": [["Na", "2c", "1/3", "2/3", 0.25], ["Tl", "2b", 0, 0, 0], ["Np", "2d", "2/3", "1/3", 0.25], ["F", "12i", 0.0167, 0.3801, 0.647]], "relaxed_in": "r²SCAN+U (U = 1 eV on Np)", "starting_structure": "a calculated one from the Alexandria database"}, "values": {"mean_charges_e": {"Na": 0.91, "Tl": 0.92, "Np": 2.77, "F": -0.77}, "mean_basin_volumes_Å3": {"Na": 8.3, "Tl": 32.9, "Np": 17.1, "F": 18.7}}, "ground_state": {"method": "r²SCAN+U", "program": "our DFT code", "energy_above_hull_meV_per_atom": 66, "magnetic_order": "ferromagnetic", "kind_of_order_is_decided_in_this_method": false}, "notes_on_the_results": {"notes": ["The basins leave out 5% of the cell, where the density is under 0.001 electrons per bohr³.", "The remaining notes are on the crystal's structure and ground state.", "The magnetic order is undecided, since the lowest states are too close to rank with confidence."]}, "run_times": {"this_property": ["Our DFT code, r²SCAN+U single point with Bader charges (18 atoms, 144 k-points, spin-polarised): 32 s on 16 vCPUs (Intel Xeon)."]}}